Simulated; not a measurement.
{"formula": "YbMgGa4", "space_group": "P-6m2", "property": "Seebeck coefficient against doping and temperature", "of": {"carriers": "holes"}, "method": {"name": "Boltzmann equation at a constant relaxation time, on HSE06's bands with spin–orbit coupling, as our own script fitted them to its levels and r²SCAN's", "program": "The DFT code and BoltzTraP2 26.3.1", "known_error": "In our tests on five undoped semimetals at 300 K, it had the wrong sign in two, and missed the measured coefficients by 8 to 79 μV/K, while it gave another, Fe₂VAl, a false gap of about 1 eV. In later tests with the DFT code on ScAs and WSi₂, whose bands overlap by over 1 eV, it had the right signs, and missed their small coefficients by up to 7 μV/K. Our only test on a doped crystal whose bands overlap by over 0.1 eV in r²SCAN was Cu₃SbSe₄, which is really a semiconductor, and there it missed measured coefficients by up to 370 μV/K."}, "notes": ["Each mass is that of one parabolic band with as many holes and the same conductivity or Seebeck coefficient. Those are of the holes alone, and count the undoped crystal's own among them.", "The values without an axis are for grains of all orientations side by side.", "While one sign of carrier conducts, the coefficient depends on how the relaxation time changes with energy, and not on its length. The second set of values has scattering in proportion to the density of states, which in doped crystals missed measurements by more, nearly always falling short, and sometimes had the wrong sign. Among undoped semimetals it had the measured sign in CoSi, NbP, NbAs, TaAs and ScAs, but on r²SCAN's bands not in Fe₂VAl.", "Doping only moves the Fermi level in the static crystal's bands, which is crude at 10²¹ per cm³. Phonon drag and polarons are left out, and whether the crystal can be so doped or so heated isn't calculated.", "The remaining notes are on the crystal's structure and ground state.", "r²SCAN binds trivalent Yb too weakly, by about 0.6 eV for each Yb atom beyond its usual error, and divalent YbCl₂ by 0.4, in our tests against measurement. It also puts Yb's filled 4f levels too high, which narrows the gap of a compound of divalent Yb or closes it."], "caution": "Some of these results are doubtful; see the notes after them.", "values": {"net_doping_per_cm3": [1e+18, 1e+19, 1e+20, 1e+21], "seebeck_coefficient_microvolt_per_K": {"300 K": [-10, -10, -10, -4], "600 K": [-17, -17, -16, -10], "900 K": [-22, -22, -22, -16]}, "seebeck_coefficient_with_scattering_by_density_of_states_microvolt_per_K": {"300 K": [3, 3, 6, 22], "600 K": [17, 17, 21, 25], "900 K": [19, 20, 22, 20]}, "seebeck_coefficient_by_axis_microvolt_per_K": {"a": {"300 K": [-13, -13, -13, -6], "600 K": [-23, -23, -22, -15], "900 K": [-30, -30, -30, -23]}, "c": {"300 K": [5, 5, 4, 5], "600 K": [10, 10, 10, 7], "900 K": [15, 15, 15, 9]}}, "conductivity_over_relaxation_time_1e18_per_ohm_m_s": {"300 K": [290, 290, 290, 250], "600 K": [290, 290, 290, 250], "900 K": [290, 290, 290, 250]}, "conductivity_over_relaxation_time_by_axis_1e18_per_ohm_m_s": {"a": {"300 K": [360, 360, 350, 290], "600 K": [360, 360, 350, 290], "900 K": [360, 360, 350, 300]}, "c": {"300 K": [160, 160, 160, 170], "600 K": [160, 160, 160, 170], "900 K": [160, 160, 160, 170]}}, "undoped_seebeck_coefficient_microvolt_per_K": {"300 K": -10, "600 K": -17, "900 K": -22}, "undoped_seebeck_coefficient_with_scattering_by_density_of_states_microvolt_per_K": {"300 K": 3, "600 K": 17, "900 K": 19}, "undoped_seebeck_coefficient_by_axis_microvolt_per_K": {"a": {"300 K": -13, "600 K": -23, "900 K": -30}, "c": {"300 K": 5, "600 K": 10, "900 K": 15}}, "undoped_conductivity_over_relaxation_time_1e18_per_ohm_m_s": {"300 K": 290, "600 K": 290, "900 K": 290}, "undoped_conductivity_over_relaxation_time_by_axis_1e18_per_ohm_m_s": {"a": {"300 K": 360, "600 K": 360, "900 K": 360}, "c": {"300 K": 160, "600 K": 160, "900 K": 160}}, "undoped_carriers_of_each_sign_per_cm3": {"300 K": 1.1e+21, "600 K": 1.1e+21, "900 K": 1.2e+21}, "fermi_level_below_the_valence_band_top_eV": {"300 K": [1.17, 1.17, 1.18, 1.31], "600 K": [1.17, 1.17, 1.18, 1.32], "900 K": [1.18, 1.18, 1.19, 1.33]}, "conductivity_mass_in_electron_masses": {"300 K": [0.19, 0.19, 0.19, 0.2], "600 K": [0.19, 0.19, 0.19, 0.21], "900 K": [0.2, 0.2, 0.2, 0.21]}, "seebeck_mass_in_electron_masses": {"300 K": [0.42, 0.42, 0.41, 0.3], "600 K": [0.41, 0.41, 0.4, 0.28], "900 K": [0.39, 0.39, 0.38, 0.26]}, "overlap_of_these_bands_eV": 1.61}, "structure": {"cell": {"a": 4.352, "c": 6.931}, "sites": [["Yb", "1a", 0, 0, 0], ["Mg", "1b", 0, 0, 0.5], ["Ga", "2h", "1/3", "2/3", 0.2118], ["Ga", "2i", "2/3", "1/3", 0.3027]], "relaxed_in": "r²SCAN", "starting_structure": "a calculated one from the Open Quantum Materials Database"}, "ground_state": {"method": "r²SCAN", "program": "dft", "energy_above_hull_meV_per_atom": 0, "magnetic_order": "none"}, "notes_on_the_results": {"notes": ["The bands are r²SCAN's, corrected by a fit to HSE06's own levels at 57 k-points. Near the edges the fit misses a point that is left out of it by about 20 meV, on average.", "The bands have an overlap of 1.61 eV, against an overlap of 1.15 eV in r²SCAN with spin–orbit coupling. A narrow gap or an overlap can change much with the method, and these results with it. HSE06 was made self-consistent on a thin k-mesh, which can widen a narrow gap by about 0.05 eV. HSE06 places f bands only roughly, so these results would be unreliable if the narrow f bands of Yb lay near a band edge, which this calculation doesn't tell.", "Within 0.3 eV of their top, the valence bands have maxima at Γ (one valley) and at Γ (one valley, 0.07 eV lower).", "BoltzTraP2 interpolated the bands from 767 k-points that symmetry leaves distinct, and misses further points in and around the overlap by about 11 meV.", "If the real crystal has a gap, even HSE06 may leave it too narrow or closed, since the structure was relaxed without one, which can move the bonds that set it.", "The undoped crystal's own electrons and holes change the coefficient by 10 μV/K or more up to 10²¹ per cm³ at 300 K, up to 10²¹ at 600 K and up to 10²¹ at 900 K, and the second set's often at heavier doping and lower temperature too. Those values, of which some even have their sign reversed, hang on the overlap, and on giving electrons and holes the same relaxation time.", "The undoped values hang on the overlap, and the coefficient above all on the assumption that electrons and holes have the same relaxation time. At 300, 600 and 900 K the two sets disagree even in its sign, so the bands alone don't settle it.", "No doping that was calculated gives the coefficient the carriers' own sign, so they have no power factor."]}, "run_times": {"this_property": ["r²SCAN+SOC single point with band energies, 10 runs (6 atoms, 600 k-points): from 11 s (bands at 8 k-points) to 33 s (bands at 155 k-points) on 16 vCPUs (AMD EPYC), summing to 3.7 min.", "Gaussian-process model of a hybrid's correction to the bands, 4 runs: 2 to 3 s each on 4 vCPUs (AMD EPYC), summing to 10 s.", "HSE06+SOC single point with band energies, 3 runs (6 atoms, 48 k-points, light settings): from 4.5 min (bands at 15 k-points) to 5.7 min (bands at 19 k-points) on 16 vCPUs (AMD EPYC), summing to 16 min.", "BoltzTraP2, band interpolation and Boltzmann transport (6 atoms, 26 bands, 767 irreducible k-points): 84 s on 4 vCPUs (AMD EPYC).", "BoltzTraP2, band interpolation and search for valleys (6 atoms, 26 bands, 767 irreducible k-points): 55 s on 4 vCPUs (AMD EPYC).", "Together these used 5.3 vCPU-hours."]}}